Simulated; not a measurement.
{"formula": "Na2MnCl6", "space_group": "R-3", "property": "orbital make-up of the electronic states", "method": {"name": "r²SCAN+U+rVV10 (U = 1.7 eV on Mn), with Löwdin's projections of the states", "program": "our DFT code", "known_error": "In our tests on eleven compounds of Cr to Ni, VASP's U, which acts on other orbitals than our DFT code's, gave the d states 1 to 9 points more of the valence edge, in one made the lowest empty state another band's, and moved the d states' centre up by up to 0.4 eV and the anion's p down by up to 0.6 in the five where those were compared, while another choice of orbitals often changes a share by 10 to 60% of itself."}, "notes": ["Our DFT code projects the states on free atoms' orbitals, made orthogonal by Löwdin's method, and our own script averages over energy, so counts and shares are approximate.", "A shell's centre is the mean energy of the middle 80% of its filled states, over all its element's atoms, and its marks are the means around their 10% and 90% points. Its count includes its share of the bonds, so a formally empty shell has one too.", "Energies are from the valence-band top, and states are counted down to −12 eV, or −17 for Cl 3p. A shell may have gaps between its marks, so its centre is a mean and needn't be a level. Weight in a distant band can pull a mark far out, and the centre too.", "The U lowers the filled states of the shell that it acts on and raises the empty ones, so these figures depend on its size.", "The shares of the highest filled and the lowest empty state are means over any states that are degenerate with them. Those within 0.3 eV can differ, since a flatter band nearby can outweigh that state.", "The rest of the states lies in shells that aren't named, such as most elements' outer s, or in no orbital, as between the atoms. Most metals' empty p shells aren't projected on, so their neighbours' counts and shares take in part of that weight.", "The remaining notes are on the crystal's structure and ground state.", "In our tests on five chlorides and bromides, the gap in r²SCAN with a U was up to 1.5 eV too narrow.", "r²SCAN+U+rVV10 can choose the wrong magnetic order, or give one to a crystal that really has none."], "structure": {"cell": {"a": 6.613, "c": 16.183}, "sites": [["Na", "6c", 0, 0, 0.299], ["Mn", "3a", 0, 0, 0], ["Cl", "18f", 0.0541, 0.307, 0.0818]], "relaxed_in": "r²SCAN+U+rVV10 (U = 1.7 eV on Mn)", "starting_structure": "a calculated one, made by putting other elements into a structure from the Materials Project or the Crystallography Open Database and relaxing it with the learned potential PET-OMat"}, "values": {"filled_shells": {"Mn 3d": {"electrons_per_atom": 5.0, "centre_eV": -3.79, "lower_mark_eV": -4.5, "upper_mark_eV": -1.7}, "Cl 3p": {"electrons_per_atom": 5.5, "centre_eV": -1.56, "lower_mark_eV": -3.4, "upper_mark_eV": -0.3}}, "shares_within_0.3_eV_of_the_valence_band_top_percent": {"Cl 3p": 99, "the rest": 1}, "shares_within_0.3_eV_of_the_conduction_band_bottom_percent": {"Cl 3p": 61, "Mn 3d": 36, "the rest": 3}, "shares_of_the_highest_filled_state_percent": {"Cl 3p": 99, "the rest": 1}, "shares_of_the_lowest_empty_state_percent": {"Cl 3p": 59, "Mn 3d": 38, "the rest": 3}, "other_spins_edge_below_the_valence_band_top_eV": 0.12, "other_spins_edge_above_the_conduction_band_bottom_eV": 1.88, "top_and_bottom_have_opposite_spins": false}, "ground_state": {"method": "r²SCAN+U+rVV10", "program": "our DFT code", "energy_above_hull_meV_per_atom": 14, "magnetic_order": "ferromagnetic"}, "notes_on_the_results": {"notes": ["The remaining notes are on the crystal's structure and ground state.", "The crystal lies 14 meV per atom above another structure of this formula, one from Alexandria in space group P2_1/c."]}, "run_times": {"this_property": ["Our DFT code, r²SCAN+U+rVV10 single point with density of states (9 atoms, 5×5×5 k-mesh, 11×11×11 k-mesh for the density of states, spin-polarised): 26 s on 16 vCPUs (Intel Xeon)."]}}